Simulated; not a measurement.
{"formula": "CaB4O6F2", "space_group": "P-1", "property": "lattice thermal conductivity", "of": {"temperature_K": 600}, "method": {"name": "the phonons' Boltzmann equation with three-phonon, four-phonon and isotope scattering, and wave-like tunnelling between branches, on forces from r²SCAN", "program": "The DFT code, phono3py 4.13 and FourPhonon 1.3, with our own scripts for the force constants", "known_error": "In our tests near 300 K, some in PBEsol, crystals that were too anharmonic for this method or had imaginary modes came out at 0.3 to 4 times the measured value."}, "notes": ["The crystal is taken as perfectly ordered, and any mixing of its elements on one kind of site, as in a solid solution, would usually lower the conductivity, and greatly if their masses differ widely.", "An element's sites are numbered in the order in which the structure lists them.", "Wavevectors q are in the reciprocal axes of the conventional cell.", "The remaining notes are on the crystal's structure and ground state.", "The gap in r²SCAN is typically 20 to 30% too narrow, by our tests."], "caution": "Some of these results are doubtful; see the notes after them.", "structure": {"cell": {"a": 6.465, "b": 6.485, "c": 8.766, "alpha": 98.56, "beta": 98.55, "gamma": 119.53}, "sites": [["Ca", "2i", 0.1298, 0.3847, 0.2566], ["B", "2i", 0.0101, 0.2506, 0.8174], ["B", "2i", 0.2738, 0.1205, 0.7223], ["B", "2i", 0.3367, 0.5108, 0.693], ["B", "2i", 0.4488, 0.0407, 0.2638], ["O", "2i", 0.0532, 0.0578, 0.7538], ["O", "2i", 0.1633, 0.4803, 0.7841], ["O", "2i", 0.2439, 0.8158, 0.2371], ["O", "2i", 0.3231, 0.9363, 0.7118], ["O", "2i", 0.4278, 0.3442, 0.7022], ["O", "2i", 0.4425, 0.2471, 0.266], ["F", "2i", 0.0607, 0.2832, 0.9904], ["F", "2i", 0.2138, 0.4548, 0.5237]], "relaxed_in": "r²SCAN", "starting_structure": "a calculated one from the Open Quantum Materials Database"}, "values": {"conductivity_W_per_m_K": null}, "ground_state": {"method": "r²SCAN", "program": "dft", "energy_above_hull_meV_per_atom": 1, "magnetic_order": "none"}, "notes_on_the_results": {"notes": ["The conductivity isn't settled, since the calculation gives its phonons a mean width of 11.9% of their frequencies, which is too wide for the method, whose limit is 8%. That width may be the method's error, since the crystal has stiff bonds, with phonons up to 1530 cm⁻¹, and where such bonds swing, as in a molecular ion, this method can overstate four-phonon scattering. Without four-phonon scattering, whose calculated rates are unsure once they are so high, the mean width would be 3.8%. The fitted force constants give no imaginary phonon.", "The solution itself came to 1.48 W/(m K), as a mean over directions. That and the figures below may be far off, and count as no values. In our tests, crystals that were too anharmonic mostly came out at 0.4 to 0.9 times their measured conductivities, but CuI at 4 times. The force constants were fitted to the forces in 142 randomly displaced supercells, with Born charges found by perturbation theory with r²SCAN.", "By direction, the solution came to 1.86 W/(m K) along a, 1.94 along b and 0.86 along c, and its principal values are 0.75, 1.73 and 1.97. The lowest lies 3° from the normal to a and b.", "The heat capacity is 2.83 MJ/(m³ K). In displacements as large as classical thermal motion's, the cubic forces are 17% of the harmonic ones. The strongest bonds set that figure, which says little of a loosely held atom. Over all the modes, most of which carry little heat, the phonons' widths are on average 11.9% of their frequencies, and would be 3.8% without four-phonon scattering. Four-phonon collisions make 40% of the scattering of those that carry the heat.", "Half of the heat is carried by phonons below 231 cm⁻¹, and nine tenths below 910, in a spectrum that reaches 1530 and whose widest gap runs from 1207 to 1327. Half is carried by free paths of over 0.78 nm, in modes that hold 6.3% of the heat capacity. Half is carried by phonons that are faster than 2.3 km/s, and half by those that live longer than 0.31 ps. These medians follow whichever modes still carry the heat, so more scattering can raise them. Those figures are of the mean over directions. In the worst one, half of the heat is carried by modes that hold 0.27% of the heat capacity, and the carriers' velocities have a median component that way of 1.7 km/s, and their lifetimes a median of 1.2 ps. In the best, those are 3.7%, 2.2 km/s and 0.31 ps.", "By frequency, in steps of 200 cm⁻¹ from zero, the shares of the heat are 43, 22, 14, 9, 6 and 5%, with 2% above 1200. By branch, counted from the lowest at each wavevector, the first 6 carry 14, 9, 2, 3, 2 and 1%, and the other 72 together 69%.", "These are the 8 modes with the largest shares of the heat on this mesh of 245 wavevectors, each with its number of equivalent wavevectors, its frequency, speed and lifetime, and their joint share: branch 1 at q = (0, 0, 1/5), ×2, 14 cm⁻¹, 1.9 km/s, 19 ps, 2.2%; branch 1 at q = (1/7, 0, 0), ×2, 19 cm⁻¹, 2.7 km/s, 9.1 ps, 2.1%; branch 1 at q = (1/7, −1/7, 0), ×2, 19 cm⁻¹, 2.3 km/s, 12 ps, 2.0%; branch 2 at q = (0, 0, 1/5), ×2, 17 cm⁻¹, 2.2 km/s, 9.0 ps, 1.4%; branch 1 at q = (0, 1/7, 0), ×2, 18 cm⁻¹, 2.6 km/s, 4.3 ps, 0.9%; branch 1 at q = (0, 1/7, −1/5), ×2, 33 cm⁻¹, 3.3 km/s, 2.3 ps, 0.8%; branch 2 at q = (1/7, 0, 0), ×2, 45 cm⁻¹, 4.9 km/s, 0.98 ps, 0.7%; branch 2 at q = (1/7, 0, −1/5), ×2, 45 cm⁻¹, 4.8 km/s, 0.95 ps, 0.7%. The modes nearest Γ also stand for the longer waves that the mesh misses, so their shares, and those of the lowest frequencies, depend on the mesh. The four-phonon rates are sampled at random, so the lifetime and share of a mode that is scattered mostly that way can be far off.", "It would be 52% higher without four-phonon scattering, 1% higher with one isotope of each element, and the same by relaxation times, which treat every collision as resisting the flow. Tunnelling between modes gives 57% of it, or 0.84 W/(m K), which is left out of the shares of the heat above. Our own correction for the longest sound waves, which phono3py's mesh samples poorly, gives 3% of the conductivity. In grains of 100 nm, whose walls scatter every phonon, it is 1.46 W/(m K), or 99% as much. That includes 0.84 W/(m K) of tunnelling, which was calculated again with the walls' scattering added to the modes' widths. Of the heat in those grains, tunnelling aside, half is carried below 238 cm⁻¹ and nine tenths below 917, and the lowest three branches carry 22%. With tunnelling, the conductivity within such a grain is 1.83 W/(m K) along a, 1.92 along b and 0.83 along c. Tunnelling isn't calculated again for the mean values without four-phonon scattering and with one isotope of each element, but is held at 0.84 W/(m K).", "By the fitted force constants, the lowest optical mode at Γ is 43 cm⁻¹, with 58% of its kinetic energy on O (12% on O2 and 11% on O3), 21% on B and 19% on Ca; and the lowest mode of the waves that double the cell, at q = (0, 0, 1/2), is 30 cm⁻¹, moving the atoms mostly along b, with 47% of its kinetic energy on O, 20% on B, 20% on Ca and 13% on F (10% on F1). Under 40 cm⁻¹ the fit can be off by tens of cm⁻¹, and can hide a weak instability. A mode can be low because its atoms are heavy, so these shares needn't show which atom is held most loosely.", "At 600 K its phonons are strongly damped. Heat then also shifts their frequencies, which is left out, and can change the value by a third or more. The widths and the four-phonon share may be too high, and the conductivity too low, since the crystal has stiff bonds, with phonons up to 1530 cm⁻¹, and where such bonds swing, as in a molecular ion, this method can overstate four-phonon scattering.", "A separate calculation of its harmonic spectrum, by frozen waves, found no imaginary mode at its own wavevectors."]}, "run_times": {"this_property": ["Drawing of randomly displaced supercells: 6 s on 4 vCPUs (Intel Xeon).", "r²SCAN single point, 146 runs: from 5 s (78 atoms, 4 k-points) to 18 s (130 atoms, 4 k-points) on 16 vCPUs (AMD EPYC), summing to 24 min.", "r²SCAN DFPT permittivity and Born charges with their ground state (26 atoms, 48 k-points, further k-points of its own for the field's response): 17 s on 16 vCPUs (AMD EPYC).", "phono3py and FourPhonon, phonon Boltzmann transport with three-phonon scattering and randomly sampled four-phonon processes, after a fit of force constants to given forces (26 atoms, 245 three-phonon q-points): 20 min on 16 vCPUs (Intel Xeon).", "Together these used 12 vCPU-hours."]}}